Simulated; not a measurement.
{"property": "formation energy and charge levels of a defect in a 2D semiconductor or insulator", "host": "monolayer WSe₂ (2H)", "formula": "WSe2", "defect": "Pd on a site of W", "symbol": "Pd_W", "series": ["Atoms on a site of W, in monolayer WSe₂, with what is put in changing", "Monolayers with Pd on the site of a cation, with the host changing"], "method": "Plane-wave PAW DFT in our DFT code, on a free-standing monolayer that repeats only in its plane, with no symmetry and no vibrations. r²SCAN+rVV10 made 88 rough relaxations in a cell of 48 sites at one k-point, from different sites, remade bonds, random moves and net spins, and from the lowest neutral shapes among 120 relaxations in the learned potential PET-MAD and in another. r²SCAN+rVV10 relaxed the lowest few at each charge in the main cell of 108 sites at Γ, and HSE06, which has no dispersion here, relaxed the lowest few of those, and each charge's shape at the next. r²SCAN+rVV10 also tried HSE06's lowest. rev-vdW-DF2 relaxed only r²SCAN+rVV10's lowest, or failing that HSE06's. Each of these three functionals has its own lattice, which is held. Forces were brought under 0.025 eV/Å. The charges from −2 to +2 were tried. The screened hybrid is a single point on HSE06's structure. It is r²SCAN with a share of exact exchange that follows the sheet's calculated screening, from 6% at short range to 100% at long range. Spin–orbit coupling is only in the values that name it, which are single points with any moment along the normal. Each listed charge's lowest state in the main cell was tested by our DFT code's search for lower electronic states. A charged cell is corrected to a lone defect by our own form of the dielectric-slab correction (after Komsa and others, Phys. Rev. X 4, 031044), with r²SCAN+rVV10's static polarisabilities and the far atoms' potentials.", "lab_check_and_known_error": "This kind missed its lab check for levels, sites and ionisation energies, and passed it for the type of doping. The levels were measured by tunnelling in Mo and W dichalcogenides on substrates, while these sheets are free, and are themselves uncertain by 0.1 to 0.35 eV. With spin–orbit shifts added, HSE06's one-electron levels missed 21 measured depths by 0.30 eV on average (14% of the gap, against a mark of 10%), mostly by being shallower, and ordered 87% of clearly different pairs rightly. Its charge transition levels missed 12 by 0.29 eV (15%), the screened hybrid's by 0.27 (14%), and both ordered only 55% rightly. HSE06 had the measured type of doping in 24 of 26 cases, and the site, shape or spin in 10 of 14, some of them measured on thicker crystals, and two hosts' ionisation energies missed by 3% on average. Before doubtful measurements were set aside those were 25 of 29, 10 of 15 and, for three hosts, 6%. No formation energy was checked against a measurement. In r²SCAN+rVV10, and mostly in Mo and W dichalcogenides, a cell about twice as large moved formation energies and levels by 0.02 eV on average (under 1% of the mean energy or gap), though a shallow carrier's can move by 0.2. In that functional VASP repeated 49 formation energies to 0.02 eV on average (0.7% of their mean size), and 99 levels to under 0.01 eV (0.3% of the gap). In 59 cases from across this kind, a search with three times the starts found an HSE06 state that was over 0.1 eV lower (4% of a typical gap) at 10 of 195 charges, by up to 0.85 eV, though at none in a Mo or W dichalcogenide.", "definitions": "A defect counts as named while its guests stay near their sites and no other atom leaves its own by most of a bond. Other defects of the same atoms, such as swaps, weren't searched in full. Charge transition levels are thermodynamic, between the lowest shapes and spins found at each charge, and include the weakly screened energy of charging a sheet in vacuum. Of the band gaps, only the screened hybrid's and G₀W₀'s have that energy too, so a level just beyond another method's edge (a negative depth) can be inside a free sheet's gap. The screened hybrid's depths can be a few tenths of an eV too large, as its gap is mostly wider than G₀W₀'s and lacks spin–orbit coupling. A substrate or a dielectric would narrow the gap, and make donors and acceptors shallower. A carrier spreads over the cell if its mean weight on the outer half of the atoms is over 60% of that on all. A charge that is only such a carrier isn't counted, and a method that doesn't hold a charge has no value for its levels. A defect that is positive at mid-gap acts as a donor, and one that is negative as an acceptor, while a neutral one may still be a deep trap. There two charges are given where a level lies within 0.1 eV, and a neutral defect's spread carrier counts as given up. The screening length is 2π times the in-plane polarisability. One-electron levels are Kohn–Sham eigenvalues above that method's valence band, aligned by the far atoms with no charge correction. They're among the ten bands on either side of the last filled one, less those that spread over the cell. Without spin or spin–orbit coupling each holds two electrons. HSE06's solid reservoirs have r²SCAN+rVV10's cells, which are scaled to its own minimum unless they hold layers, chains or molecules. In a limit that is rich in one of the host's elements, the monolayer sets the other's, and no further compound is considered. A method in which the monolayer is unstable against its elements has no such limits. Heights count from the bent sheet, and nearest atoms are in Å from the defect's middle, with z along the normal. Moments are Hirshfeld's. A small v is a vacancy.", "notes": ["HSE06 suits metals poorly, so its formation energies that rest on metallic Pd are less sure, though the levels don't rest on that. In HSE06, r²SCAN+rVV10 and rev-vdW-DF2 that metal has a cohesion of about 3.0, 4.4 and 4.0 eV an atom.", "Pd_W(0) has another spin within 0.05 eV in HSE06, so its spin is undecided.", "Pd_W(0) has opposed moments in HSE06, which favours them, so it may be a broken-symmetry stand-in for the true spin state. Its largest moment is 0.4 μB there, and 0.3 in r²SCAN+rVV10.", "In HSE06 the level to the charge +2 lies well inside the valence band, and isn't listed.", "In the screened hybrid the charge -2 is stable over less than 0.15 eV, which is within the method's error."], "host_values": {"lattice_constants_Å": {"HSE06": [3.287], "r²SCAN+rVV10": [3.299], "rev-vdW-DF2": [3.304]}, "bonds_in_HSE06_Å": {"W–Se": [2.52]}, "band_gap_eV": {"HSE06": 2.08, "screened hybrid": 2.58, "r²SCAN+rVV10": 1.7, "rev-vdW-DF2": 1.6, "r²SCAN+rVV10 with spin–orbit coupling": 1.41, "G₀W₀ from r²SCAN, on HSE06's structure": 2.35}, "valence_band_from_the_vacuum_eV": {"HSE06": -5.47, "screened hybrid": -5.77, "r²SCAN+rVV10": -5.34, "rev-vdW-DF2": -5.31, "r²SCAN+rVV10 with spin–orbit coupling": -5.09}, "static_screening_length_in_r²SCAN+rVV10_Å": 44.1, "formation_energy_eV_per_formula_unit": {"HSE06": -1.94, "r²SCAN+rVV10": -1.62, "rev-vdW-DF2": -1.48}}, "formation_energy_when_neutral_eV": {"from fcc Pd and bcc W": {"HSE06": 3.74, "r²SCAN+rVV10": 3.6, "rev-vdW-DF2": 3.5}, "on the two limits": "They are lower bounds, since a guest's own compounds with the host's elements may form first, which can raise them by several eV.", "W-rich, with Pd from fcc Pd": {"HSE06": 3.74, "r²SCAN+rVV10": 3.6, "rev-vdW-DF2": 3.5}, "Se-rich, with Pd from fcc Pd": {"HSE06": 1.79, "r²SCAN+rVV10": 1.98, "rev-vdW-DF2": 2.02}}, "charge_with_the_Fermi_level_at_mid_gap": {"HSE06": "0", "screened hybrid": "0", "r²SCAN+rVV10": "0", "rev-vdW-DF2": "0"}, "charges_stable_within_the_gap": {"HSE06": [1, 0, -1], "screened hybrid": [1, 0, -1, -2]}, "charge_transition_levels": [{"transition": "(+1/0)", "from_the_vacuum_eV": {"HSE06": -5.15, "screened hybrid": -5.18, "r²SCAN+rVV10": -5.18, "rev-vdW-DF2": -5.2, "r²SCAN+rVV10 with spin–orbit coupling": -5.15}, "above_the_valence_band_eV": {"HSE06": 0.32, "screened hybrid": 0.59, "r²SCAN+rVV10": 0.17, "rev-vdW-DF2": 0.11, "r²SCAN+rVV10 with spin–orbit coupling": -0.06}, "below_the_conduction_band_eV": {"HSE06": 1.75, "screened hybrid": 1.99, "r²SCAN+rVV10": 1.53, "rev-vdW-DF2": 1.49, "r²SCAN+rVV10 with spin–orbit coupling": 1.47}}, {"transition": "(0/-1)", "from_the_vacuum_eV": {"HSE06": -4.1, "screened hybrid": -4.12, "r²SCAN+rVV10": -4.15, "rev-vdW-DF2": -4.22, "r²SCAN+rVV10 with spin–orbit coupling": -4.13}, "above_the_valence_band_eV": {"HSE06": 1.37, "screened hybrid": 1.65, "r²SCAN+rVV10": 1.19, "rev-vdW-DF2": 1.1, "r²SCAN+rVV10 with spin–orbit coupling": 0.95}, "below_the_conduction_band_eV": {"HSE06": 0.7, "screened hybrid": 0.93, "r²SCAN+rVV10": 0.51, "rev-vdW-DF2": 0.5, "r²SCAN+rVV10 with spin–orbit coupling": 0.46}}, {"transition": "(-1/-2)", "from_the_vacuum_eV": {"HSE06": -3.19, "screened hybrid": -3.21, "r²SCAN+rVV10": -3.24, "rev-vdW-DF2": -3.32, "r²SCAN+rVV10 with spin–orbit coupling": -3.23}, "above_the_valence_band_eV": {"HSE06": 2.29, "screened hybrid": 2.56, "r²SCAN+rVV10": 2.1, "rev-vdW-DF2": 1.99, "r²SCAN+rVV10 with spin–orbit coupling": 1.86}, "below_the_conduction_band_eV": {"HSE06": -0.21, "screened hybrid": 0.02, "r²SCAN+rVV10": -0.4, "rev-vdW-DF2": -0.39, "r²SCAN+rVV10 with spin–orbit coupling": -0.45}}], "agreement_of_the_methods": "HSE06, r²SCAN+rVV10 and rev-vdW-DF2 agree on the sign of the formation energy from the elements, and span 0.24 eV, or 6% of the largest. HSE06, screened hybrid, r²SCAN+rVV10 and rev-vdW-DF2 agree on its charge at mid-gap. From the vacuum, the 4 functionals' (+1/0) levels span 0.05 eV, or 2% of HSE06's gap. From the vacuum, the 4 functionals' (0/-1) levels span 0.12 eV, or 6% of HSE06's gap. From the vacuum, the 4 functionals' (-1/-2) levels span 0.13 eV, or 6% of HSE06's gap.", "states": [{"charge": 1, "method": "HSE06", "net_spin_μB": 1, "structure": "One Pd lies 0.20 Å along the normal and 0.54 Å sideways from a site of W, with 5 Se at 2.42 (×2), 2.46 (×2) and 2.69 Å and 4 W at 2.91, 2.96, 3.32 and 3.52 Å. From it, that site's other neighbours are 1 Se at 3.36 Å.", "largest_moments_μB": ["W 0.37", "W 0.35", "W 0.06"], "Bader_charges_e": ["Pd +0.07"], "one_electron_levels_in_the_gap_eV": {"HSE06": ["0.05: up, filled, 80% on Se, 14% on W, 6% on Pd", "0.17: up, filled, 64% on W, 34% on Se", "0.99: up, empty, 58% on W, 37% on Se, 5% on Pd", "1.21: up, empty, 51% on W, 37% on Se, 13% on Pd", "1.61: up, empty, 63% on Se, 26% on Pd, 10% on W", "0.05: down, filled, 80% on Se, 15% on W, 6% on Pd", "0.96: down, empty, 60% on W, 35% on Se, 5% on Pd", "1.19: down, empty, 53% on W, 39% on Se, 8% on Pd", "1.33: down, empty, 58% on W, 33% on Se, 9% on Pd", "1.66: down, empty, 64% on Se, 26% on Pd, 11% on W"], "r²SCAN+rVV10 with spin–orbit coupling": ["0.01: filled", "0.37: empty", "0.41: empty", "0.63 (×2): empty", "0.71: empty", "0.92: empty", "0.96: empty"]}, "charge_correction_eV": 0.72, "nearest_atoms": ["Pd 0.00 0.00 0.22", "Se 0.12 2.39 1.45", "Se 1.71 -0.38 -1.51", "Se -1.76 -0.54 1.80", "Se 1.85 -0.45 1.74", "Se -1.62 -0.48 -1.55", "Se 0.12 2.65 -1.85", "W -1.66 -2.39 0.09", "W 1.80 -2.34 0.08", "W -3.28 0.47 0.04", "W -1.50 3.46 -0.12", "W 3.47 0.56 0.02", "W 1.78 3.46 -0.11", "Se 0.09 -3.29 1.72", "Se 0.08 -3.25 -1.57"], "next_states_found": [{"higher_by_eV": {"HSE06": 0.05}, "net_spin_μB": 3, "structure": "One Pd lies 0.46 Å sideways from a site of W, with 6 Se at 2.45 (×4) and 2.84 (×2) Å and 4 W at 2.97 (×2) and 3.45 (×2) Å."}, {"higher_by_eV": {"HSE06": 0.12}, "net_spin_μB": 1, "structure": "One Pd lies 0.49 Å sideways from a site of W, with 6 Se at 2.45 (×4) and 2.84 (×2) Å and 4 W at 2.96 (×2) and 3.46 (×2) Å. Its moments are opposed (a broken-symmetry state), so this isn't a true gap between multiplets."}]}, {"charge": 0, "method": "HSE06", "net_spin_μB": 0, "structure": "One Pd lies 0.20 Å along the normal and 0.60 Å sideways from a site of W, with 5 Se at 2.42 (×2), 2.44 (×2) and 2.70 Å and 4 W at 2.88 (×2) and 3.47 (×2) Å. From it, that site's other neighbours are 1 Se at 3.38 Å.", "largest_moments_μB": ["W -0.39", "W 0.39", "W 0.29", "W -0.29"], "Bader_charges_e": ["Pd +0.09"], "one_electron_levels_in_the_gap_eV": {"HSE06": ["0.24: up, filled, 82% on Se, 13% on W, 5% on Pd", "0.36: up, filled, 60% on W, 36% on Se", "1.34: up, empty, 59% on W, 36% on Se, 5% on Pd", "1.46: up, empty, 52% on W, 36% on Se, 12% on Pd", "1.89: up, empty, 62% on Se, 26% on Pd, 12% on W", "0.24: down, filled, 82% on Se, 13% on W, 5% on Pd", "0.36: down, filled, 60% on W, 36% on Se", "1.35: down, empty, 59% on W, 37% on Se, 5% on Pd", "1.46: down, empty, 52% on W, 36% on Se, 12% on Pd", "1.89: down, empty, 62% on Se, 26% on Pd, 12% on W"], "r²SCAN+rVV10 with spin–orbit coupling": ["0.06 (×2): filled", "0.18 (×2): filled", "0.73 (×2): empty", "0.85 (×2): empty", "1.16 (×2): empty"]}, "nearest_atoms": ["Pd 0.00 0.00 0.22", "Se 0.00 2.41 1.44", "Se 1.82 -0.41 1.77", "Se -1.82 -0.42 1.77", "Se 1.68 -0.34 -1.52", "Se -1.67 -0.34 -1.52", "Se 0.00 2.68 -1.84", "W 1.75 -2.29 0.09", "W -1.75 -2.29 0.09", "W 1.65 3.50 -0.11", "W -1.65 3.51 -0.11", "W -3.41 0.61 0.03", "W 3.41 0.61 0.03", "Se 0.00 -3.20 1.71", "Se 0.00 -3.16 -1.56"], "next_states_found": [{"higher_by_eV": {"HSE06": 0.01}, "net_spin_μB": 2, "structure": "One Pd lies 0.19 Å along the normal and 0.58 Å sideways from a site of W, with 5 Se at 2.42 (×2), 2.44 (×2) and 2.73 Å and 4 W at 2.89 (×2) and 3.47 (×2) Å. From it, that site's other neighbours are 1 Se at 3.35 Å."}, {"higher_by_eV": {"HSE06": 0.14}, "net_spin_μB": 0, "structure": "One Pd lies 0.20 Å along the normal and 0.61 Å sideways from a site of W, with 5 Se at 2.44 (×4) and 2.69 Å and 4 W at 2.85, 2.92, 3.31 and 3.57 Å. From it, that site's other neighbours are 1 Se at 3.37 Å."}]}, {"charge": -1, "method": "HSE06", "net_spin_μB": 1, "structure": "One Pd lies 0.19 Å along the normal and 0.64 Å sideways from a site of W, with 5 Se at 2.42 (×4) and 2.73 Å and 4 W at 2.84, 2.86, 3.46 and 3.54 Å. From it, that site's other neighbours are 1 Se at 3.35 Å.", "largest_moments_μB": ["W 0.49", "W 0.16", "W 0.14", "W -0.11", "Se 0.10"], "Bader_charges_e": ["Pd +0.10"], "one_electron_levels_in_the_gap_eV": {"HSE06": ["0.35: up, filled, 83% on Se, 12% on W, 5% on Pd", "0.50: up, filled, 59% on W, 37% on Se", "0.73: up, filled, 60% on W, 36% on Se", "1.56: up, empty, 50% on W, 37% on Se, 13% on Pd", "2.04: up, empty, 61% on Se, 25% on Pd, 14% on W", "0.46: down, filled, 83% on Se, 12% on W, 5% on Pd", "0.73: down, filled, 63% on W, 34% on Se", "1.52: down, empty, 61% on W, 32% on Se, 7% on Pd", "1.65: down, empty, 47% on W, 43% on Se, 10% on Pd", "2.06: down, empty, 61% on Se, 25% on Pd, 14% on W"], "r²SCAN+rVV10 with spin–orbit coupling": ["0.15: filled", "0.25: filled", "0.30: filled", "0.52 (×2): filled", "0.89: empty", "0.98: empty", "1.03: empty", "1.31 (×2): empty"]}, "charge_correction_eV": 0.76, "nearest_atoms": ["Pd 0.00 0.00 0.21", "Se -0.06 2.43 1.46", "Se -1.69 -0.26 -1.50", "Se -1.85 -0.34 1.75", "Se 1.67 -0.32 -1.52", "Se 1.81 -0.40 1.78", "Se -0.06 2.67 -1.81", "W 1.72 -2.26 0.09", "W -1.79 -2.23 0.08", "W 1.58 3.53 -0.09", "W -1.76 3.50 -0.09", "W -3.46 0.71 0.02", "W 3.40 0.62 0.04", "Se -0.04 -3.15 1.71", "Se -0.04 -3.11 -1.55"], "next_states_found": [{"higher_by_eV": {"HSE06": 0.14}, "net_spin_μB": 3, "structure": "One Pd lies 0.13 Å along the normal and 0.62 Å sideways from a site of W, with 5 Se at 2.42 (×4) and 2.89 Å and 4 W at 2.88 (×2) and 3.46 (×2) Å. From it, that site's other neighbours are 1 Se at 3.32 Å."}]}, {"charge": -2, "method": "HSE06", "net_spin_μB": 0, "structure": "One Pd lies 0.23 Å along the normal and 0.66 Å sideways from a site of W, with 5 Se at 2.42 (×4) and 2.64 Å and 4 W at 2.84 (×2) and 3.53 (×2) Å. From it, that site's other neighbours are 1 Se at 3.37 Å.", "Bader_charges_e": ["Pd +0.10"], "one_electron_levels_in_the_gap_eV": {"HSE06": ["0.61: filled, 84% on Se, 12% on W", "0.74: filled, 62% on W, 34% on Se", "1.03: filled, 61% on W, 35% on Se", "1.78: empty, 45% on W, 43% on Se, 13% on Pd"], "r²SCAN+rVV10 with spin–orbit coupling": ["0.40 (×2): filled", "0.52 (×2): filled", "0.79 (×2): filled", "1.15 (×2): empty"]}, "charge_correction_eV": 3.01, "nearest_atoms": ["Pd 0.00 0.00 0.26", "Se -2.05 -1.19 1.43", "Se 1.04 -1.32 -1.47", "Se -0.63 1.56 -1.47", "Se 1.22 -1.43 1.78", "Se -0.63 1.77 1.78", "Se -2.30 -1.33 -1.82", "W 2.80 -0.42 0.11", "W 1.04 2.64 0.11", "W -3.89 -0.29 -0.09", "W -2.20 -3.23 -0.09", "W 1.11 -3.34 0.04", "Se 2.71 1.56 1.72", "W -2.34 2.63 0.04", "Se 2.66 1.54 -1.54"], "next_states_found": [{"higher_by_eV": {"HSE06": 0.08}, "net_spin_μB": 2, "structure": "One Pd lies 0.12 Å along the normal and 0.69 Å sideways from a site of W, with 5 Se at 2.42 (×3), 2.43 and 2.90 Å and 4 W at 2.84 (×2), 3.46 and 3.53 Å. From it, that site's other neighbours are 1 Se at 3.32 Å."}]}], "lowest_neutral_shapes_of_the_search": [{"method": "r²SCAN+rVV10, roughly, in the small cell", "above_the_lowest_eV": 0.0, "net_spin_μB": 2, "structure": "One Pd lies 0.22 Å along the normal and 0.56 Å sideways from a site of W, with 5 Se at 2.43 (×2), 2.46 (×2) and 2.68 Å and 4 W at 2.90 (×2) and 3.47 (×2) Å. From it, that site's other neighbours are 1 Se at 3.36 Å."}, {"method": "r²SCAN+rVV10, roughly, in the small cell", "above_the_lowest_eV": 0.08, "net_spin_μB": 0, "structure": "One Pd lies 0.66 Å sideways from a site of W, with 6 Se at 2.44 (×4) and 3.05 (×2) Å and 4 W at 2.84 (×2) and 3.48 (×2) Å."}, {"method": "r²SCAN+rVV10, roughly, in the small cell", "above_the_lowest_eV": 0.33, "net_spin_μB": 4, "structure": "One Pd lies 0.37 Å sideways from a site of W, with 6 Se at 2.46 (×4) and 2.80 (×2) Å and 4 W at 3.06 (×2) and 3.42 (×2) Å."}], "run_times": ["r²SCAN+rVV10 single point in our DFT code (48 atoms): 18 s on 4 vCPUs (AMD EPYC).", "r²SCAN+rVV10 rough relaxations of the search, up to eight in turn, in our DFT code, 22 runs (48 atoms): 78 to 2,000 s each on 4 vCPUs (AMD EPYC, Intel Xeon).", "relaxations with a learned potential, and not DFT (48 atoms): 8 s on one shared H100.", "relaxations with the learned potential PET-MAD, and not DFT (48 atoms): 120 s on 16 vCPUs (AMD EPYC).", "r²SCAN+rVV10 single point in our DFT code, 7 runs (108 atoms): 36 to 218 s each on 16 vCPUs (AMD EPYC, Intel Xeon).", "r²SCAN+rVV10 relaxation in our DFT code, 16 runs (108 atoms): 117 to 334 s each on 16 vCPUs (AMD EPYC, Intel Xeon).", "HSE06 single point in our DFT code (108 atoms): 14 s on one H200.", "HSE06 relaxation in our DFT code, 24 runs (108 atoms): 12 to 47 s each on one H200.", "HSE06 search for a lower electronic state in our DFT code, 5 runs (108 atoms): 40 to 99 s each on one H200.", "HSE06 search for a lower electronic state in our DFT code, 3 runs (108 atoms): 45 to 55 s each on one H100.", "r²SCAN+rVV10 search for a lower electronic state in our DFT code, 8 runs (108 atoms): 205 to 1,113 s each on 16 vCPUs (AMD EPYC, Intel Xeon).", "screened hybrid single point in our DFT code (108 atoms): 24 s on one H100.", "screened hybrid single point with a search for a lower electronic state in our DFT code, 5 runs (108 atoms): 48 to 111 s each on one H200.", "rev-vdW-DF2 single point in our DFT code (108 atoms): 27 s on 16 vCPUs (AMD EPYC).", "rev-vdW-DF2 relaxation with a search for a lower electronic state in our DFT code, 5 runs (108 atoms): 55 to 392 s each on 16 vCPUs (AMD EPYC, Intel Xeon).", "r²SCAN+rVV10 spin–orbit single point in our DFT code (108 atoms): 14 s on one H100.", "r²SCAN+rVV10 spin–orbit single point with a search for a lower electronic state in our DFT code, 4 runs (108 atoms): 19 to 42 s each on one H200.", "r²SCAN+rVV10 spin–orbit single point with a search for a lower electronic state in our DFT code (108 atoms): 45 s on one H100."]}